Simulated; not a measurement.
{"formula": "Mg3Ru2PdSn3", "space_group": "P-62m", "property": "Mössbauer parameters", "of": {"nucleus": "119Sn"}, "method": {"name": "r²SCAN", "program": "dft", "known_error": "In our tests its isomer shifts missed 27 measured ones by 0.12 mm/s on average, and its splittings were typically a quarter off, and too large for tin(II)."}, "notes": ["The parameters are for atoms at rest. Velocities are for the γ ray of 23.87 keV. The splitting has the sign of eQVzz, for the excited level's tabulated quadrupole moment Q of −132 mb (Stone, IAEA, INDC(NDS)-0833, 2021).", "The isomer shift is against CaSnO₃ or SnO₂, from the density at the nucleus by a straight line that is fitted to the measured shifts of 27 sites. How well it ranks similar crystals hasn't been tested.", "Spin–orbit coupling is left out, which can move the gradients at and beside Sn. In our tests it moved some heavy elements' by next to nothing, and Bi's in Bi₂Se₃ by over half."], "structure": {"cell": {"a": 7.485, "c": 3.283}, "sites": [["Mg", "3f", 0.2749, 0, 0], ["Ru", "2c", "1/3", "2/3", 0], ["Pd", "1b", 0, 0, 0.5], ["Sn", "3g", 0.6168, 0, 0.5]], "relaxed_in": "r²SCAN", "starting_structure": "a calculated one from the Alexandria database"}, "values": {"sites": {"Sn": {"isomer_shift_mm_per_s": 1.64, "quadrupole_splitting_mm_per_s": -0.88, "Vzz_1e21_V_per_m2": 10.4, "asymmetry": 0.29, "Vzz_axis": "along c"}}}, "ground_state": {"method": "r²SCAN", "program": "dft", "energy_above_hull_meV_per_atom": 80, "magnetic_order": "none"}, "notes_on_the_results": {"notes": ["By Löwdin's projections, Sn's valence shell holds 1.48 s and 3.15 p electrons, of which the p orbital along the axis of Vzz holds 0.91 electrons, and the two across it 1.12 each on average. These counts move charge from anions to cations, so they compare only between sites with like neighbours, and to about 0.03 electron. In our tests such counts followed large changes of a gradient, but not always those of about 10%. In a few test crystals an s electron was worth about +3.6 mm/s of shift, and a p electron −0.4."]}, "run_times": {"this_property": ["r²SCAN single point with electric field gradients (9 atoms, 3,025 k-points): 19 s on 16 vCPUs (AMD EPYC).", "r²SCAN single point with electric field gradients (9 atoms, 1,539 k-points): 42 s on 4 vCPUs (Intel Xeon).", "r²SCAN single point (9 atoms, 735 k-points): 35 s on 4 vCPUs (AMD EPYC).", "Together these used 10 vCPU-minutes."]}}